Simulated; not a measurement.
{"formula": "Ba2SrGe2", "space_group": "C2/c", "property": "plasma frequency and Fermi velocity", "method": {"name": "r²SCAN", "program": "The DFT code and BoltzTraP2 26.3.1", "known_error": "In our tests on 28 metals, its plasma frequencies missed the measured ones by 13% in the median and were mostly too high, most of all in the magnets Fe and FeSn, at 1.7 and 2.6 times the measured."}, "notes": ["BoltzTraP2 interpolated the bands from 413 irreducible k-points. The sums over the Fermi surface are at 300 K, without spin–orbit coupling. The plasma frequency is Drude's, unscreened. All electrons are taken to have one mean free path λ, which isn't calculated. Correlations that make electrons heavier are left out."], "caution": "Some of these results are doubtful; see the notes after them.", "values": {"plasma_frequency_eV": 0.36, "rms_fermi_velocity_1e5_m_per_s": 1.73, "resistivity_times_mean_free_path_1e-16_ohm_m2": 680, "lowest_plasma_frequency_eV": 0.29, "highest_plasma_frequency_eV": 0.45, "resistivity_times_mean_free_path_along_best_axis_1e-16_ohm_m2": 481, "resistivity_times_mean_free_path_along_worst_axis_1e-16_ohm_m2": 969}, "structure": {"cell": {"a": 12.348, "b": 7.148, "c": 8.596, "beta": 100.92}, "sites": [["Ba", "8f", 0.1573, 0.1209, 0.1472], ["Sr", "4e", 0, 0.5611, 0.25], ["Ge", "8f", 0.1574, 0.3271, 0.5167]], "relaxed_in": "r²SCAN", "starting_structure": "a calculated one from the Alexandria database"}, "ground_state": {"method": "r²SCAN", "program": "dft", "energy_above_hull_meV_per_atom": 65, "magnetic_order": "none"}, "notes_on_the_results": {"notes": ["The plasma frequency is 0.45 eV at 22° from the normal to the ab plane, 0.33 along b and 0.29 at 9° from [10−1], with a root mean square of 0.36. On their own k-mesh, these sums have 0.063 states per eV and atom at the Fermi level.", "The resistivity times λ is 481 × 10⁻¹⁶ Ω m² at 23° from the normal to the ab plane, 768 along b and 969 at 8° from [10−1], with a harmonic mean of 680.", "In this method it has few carriers, whose number rests on a slight overlap of the bands, so these figures are only rough.", "The remaining notes are on the crystal's structure and ground state.", "The ground state's bands, in r²SCAN, touch or overlap only slightly, and that functional can close a real gap."]}, "run_times": {"this_property": ["r²SCAN single point with band energies, 5 runs (10 atoms, 144 k-points): from 13 s (bands at 69 k-points) to 25 s (bands at 320 k-points) on 16 vCPUs (AMD EPYC), summing to 1.8 min.", "BoltzTraP2, band interpolation and Boltzmann transport, 3 runs (10 atoms, 6 bands): from 3 s (69 irreducible k-points) to 3 s (413 irreducible k-points) on 4 vCPUs (AMD EPYC), summing to 9 s.", "Together these used 29 vCPU-minutes."]}}